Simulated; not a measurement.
{"formula": "Mn3Fe(PO4)6", "space_group": "R3", "property": "plasma frequency and Fermi velocity", "method": {"name": "r²SCAN+U (U = 1.7 eV on Mn and 2.5 eV on Fe)", "program": "The DFT code and BoltzTraP2 26.3.1", "known_error": "In our tests on 28 metals, its plasma frequencies missed the measured ones by 13% in the median and were mostly too high, most of all in the magnets Fe and FeSn, at 1.7 and 2.6 times the measured."}, "notes": ["BoltzTraP2 interpolated the bands from 690 irreducible k-points. The sums over the Fermi surface are at 300 K, without spin–orbit coupling. The plasma frequency is Drude's, unscreened. All electrons are taken to have one mean free path λ, which isn't calculated. Correlations that make electrons heavier are left out.", "These figures depend on the U, and this method can leave a real Mott insulator metallic.", "These are the figures of the magnetic order that is given, and can change much with that order.", "The remaining notes are on the crystal's structure and ground state.", "r²SCAN+U can choose the wrong magnetic order, or give one to a crystal that really has none."], "caution": "The crystal's structure or ground state is in some doubt; see the notes after the results.", "values": {"plasma_frequency_eV": 0.51, "rms_fermi_velocity_1e5_m_per_s": 0.52, "resistivity_times_mean_free_path_1e-16_ohm_m2": 106, "lowest_plasma_frequency_eV": 0.45, "highest_plasma_frequency_eV": 0.63, "resistivity_times_mean_free_path_along_best_axis_1e-16_ohm_m2": 74.7, "resistivity_times_mean_free_path_along_worst_axis_1e-16_ohm_m2": 135, "spin_polarisation_of_current_percent": 100}, "structure": {"cell": {"a": 8.092, "c": 21.516}, "sites": [["Mn", "3a", 0, 0, 0], ["Mn", "3a", 0, 0, 0.2114], ["Mn", "3a", 0, 0, 0.4919], ["Fe", "3a", 0, 0, 0.7055], ["P", "9b", 0.0016, 0.7171, 0.6018], ["P", "9b", 0.0029, 0.2842, 0.1015], ["O", "9b", -0.0306, 0.8018, 0.2644], ["O", "9b", 0.0941, 0.226, 0.7555], ["O", "9b", 0.0081, 0.8114, 0.54], ["O", "9b", 0.0881, 0.2166, 0.0501], ["O", "9b", 0.2012, 0.7562, 0.3203], ["O", "9b", 0.1419, 0.4734, 0.8307], ["O", "9b", 0.2031, 0.7588, 0.6165], ["O", "9b", 0.1364, 0.4995, 0.106]], "relaxed_in": "r²SCAN+U (U = 1.7 eV on Mn and 2.5 eV on Fe)", "starting_structure": "a calculated one from the Materials Project"}, "ground_state": {"method": "r²SCAN+U", "program": "dft", "energy_above_hull_meV_per_atom": 103, "magnetic_order": "ferromagnetic", "kind_of_order_is_decided_in_this_method": false}, "notes_on_the_results": {"notes": ["The plasma frequency is 0.45 eV in the ab plane and 0.63 along c, with a root mean square of 0.51.", "The resistivity times λ is 135 × 10⁻¹⁶ Ω m² in the ab plane and 74.7 along c, with a harmonic mean of 106.", "The mean plasma frequency is 0.51 eV for the majority spin and 0.02 eV for the minority spin, which add in squares. In these sums the two spins have 0.44 and 0.00 states per eV and atom. With one relaxation time, the current's spin polarisation is 100%, in favour of the majority spin.", "The remaining notes are on the crystal's structure and ground state.", "The crystal's relaxation moved far from the starting structure.", "The magnetic order is undecided, since the lowest states are too close to rank with confidence.", "The Mn ions lie on a symmetry axis and, by a rough count from the net moment, may have their d level partly filled. Uniform strains that split it led to no clearly lower state, but no run started from a Jahn–Teller distortion that alternates from ion to ion. So r²SCAN+U could have missed a gap that needs such a distortion, or an order of the orbitals or charges.", "The ground state's Fermi level lies less than 0.1 eV below a gap of about 0.4 eV, with 1 hole between them for every 34 atoms.", "The crystal comes out as a metal with its U, which suits insulators: a U favours moments, and an order of charges or orbitals that would open a gap can be missed."]}, "run_times": {"this_property": ["r²SCAN+U single point with band energies, 8 runs (34 atoms, 6×6×6 k-mesh, spin-polarised): from 2.1 min (bands at 40 k-points) to 5.5 min (bands at 345 k-points) on 16 vCPUs, summing to 28 min.", "BoltzTraP2, band interpolation and Boltzmann transport, 4 runs (34 atoms, 19 bands): from 5 s (40 irreducible k-points) to 9 s (690 irreducible k-points) on 4 vCPUs (AMD EPYC), summing to 26 s.", "Together these used 7.5 vCPU-hours."]}}